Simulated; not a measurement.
{"formula": "KLuPo2", "space_group": "P6_3/mmc", "property": "orbital make-up of the electronic states", "method": {"name": "r²SCAN+rVV10, with Löwdin's projections of the states", "program": "our DFT code", "known_error": "In our tests on 61 crystals, our DFT code and VASP agreed within 0.05 eV on a centre and 1 point on a share nine times in ten, but another choice of orbitals often changes a share by 10 to 60% of itself, and typically moves a centre by 0.1 eV, or by 0.3 for an early metal's d and 0.7 for a metal's p."}, "notes": ["Our DFT code projects the states on free atoms' orbitals, made orthogonal by Löwdin's method, and our own script averages over energy, so counts and shares are approximate.", "A shell's centre is the mean energy of the middle 80% of its filled states, over all its element's atoms, and its marks are the means around their 10% and 90% points. Its count includes its share of the bonds, so a formally empty shell has one too.", "Energies are from the valence-band top, and states are counted down to −12 eV, or −17 for K 3p, Lu 5d and Po 6p. A shell may have gaps between its marks, so its centre is a mean and needn't be a level. Weight in a distant band can pull a mark far out, and the centre too.", "The shares of the highest filled and the lowest empty state are means over any states that are degenerate with them. Those within 0.3 eV can differ, since a flatter band nearby can outweigh that state.", "The rest of the states lies in shells that aren't named, such as most elements' outer s, or in no orbital, as between the atoms. Most metals' empty p shells aren't projected on, so their neighbours' counts and shares take in part of that weight.", "The d shell of Lu is wide enough to take in part of the neighbours' states, so its weight in the filled states can be too high.", "r²SCAN puts Lu's filled 4f levels too high, so their centre is too shallow.", "These states are calculated without spin–orbit coupling, which would split Lu 4f and Po 6p, and could mix or swap the make-up of the band edges.", "The remaining notes are on the crystal's structure and ground state.", "Nearly all the compounds of Po from which the hull is built are copies of like elements' compounds, so a missing competing phase is likelier than usual.", "Without spin–orbit coupling, the gap in r²SCAN+rVV10 of a compound of Pb, Bi or Po can be far wider than the real one, as it is in PbTe and Bi₂Te₃.", "With spin–orbit coupling a gap in r²SCAN+rVV10 is usually too narrow, so it needn't be nearer the real one than the gap without."], "structure": {"cell": {"a": 4.477, "c": 16.715}, "sites": [["K", "2c", "1/3", "2/3", 0.25], ["Lu", "2a", 0, 0, 0], ["Po", "4f", "1/3", "2/3", 0.6044]], "relaxed_in": "r²SCAN+rVV10", "starting_structure": "a guess, made by putting other elements into a structure that a learned potential had relaxed, and scaling its cell"}, "values": {"filled_shells": {"K 3p": {"electrons_per_atom": 6.0, "centre_eV": -14.5, "lower_mark_eV": -14.6, "upper_mark_eV": -14.4}, "Lu 5d": {"electrons_per_atom": 1.8, "centre_eV": -2.72, "lower_mark_eV": -10.5, "upper_mark_eV": -1.3}, "Lu 4f": {"electrons_per_atom": 14.0, "centre_eV": -5.39, "lower_mark_eV": -5.4, "upper_mark_eV": -5.4}, "Po 6p": {"electrons_per_atom": 4.8, "centre_eV": -1.98, "lower_mark_eV": -3.4, "upper_mark_eV": -0.9}}, "shares_within_0.3_eV_of_the_valence_band_top_percent": {"Po 6p": 94, "Lu 5d": 4, "the rest": 2}, "shares_within_0.3_eV_of_the_conduction_band_bottom_percent": {"Lu 5d": 77, "Po 6p": 6, "the rest": 16}, "shares_of_the_highest_filled_state_percent": {"Po 6p": 98, "the rest": 1}, "shares_of_the_lowest_empty_state_percent": {"Lu 5d": 79, "Po 6p": 5, "the rest": 16}}, "ground_state": {"method": "r²SCAN+rVV10", "program": "our DFT code", "energy_above_hull_meV_per_atom": 8, "magnetic_order": "none"}, "notes_on_the_results": {"notes": ["The highest energy at which K 3p holds most of the states is −14.41 eV, and the next band begins 1.40 eV above that.", "The remaining notes are on the crystal's structure and ground state.", "The crystal lies 8 meV per atom above another structure of this formula, one built by analogy with a form of KErTe₂, in space group R-3m."]}, "run_times": {"this_property": ["Our DFT code, r²SCAN+rVV10 single point with density of states (8 atoms, 147 k-points, 784-point k-mesh for the density of states): 29 s on 16 vCPUs (Intel Xeon)."]}}